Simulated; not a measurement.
{"formula": "Pd3Pt2Zn2", "space_group": "C2/m", "property": "plasma frequency and Fermi velocity", "method": {"name": "r²SCAN", "program": "The DFT code and BoltzTraP2 26.3.1", "known_error": "In our tests on 28 metals, its plasma frequencies missed the measured ones by 13% in the median and were mostly too high, most of all in the magnets Fe and FeSn, at 1.7 and 2.6 times the measured."}, "notes": ["BoltzTraP2 interpolated the bands from 11827 irreducible k-points. The sums over the Fermi surface are at 300 K, without spin–orbit coupling. The plasma frequency is Drude's, unscreened. All electrons are taken to have one mean free path λ, which isn't calculated. Correlations that make electrons heavier are left out."], "values": {"plasma_frequency_eV": 4.33, "rms_fermi_velocity_1e5_m_per_s": 4.2, "resistivity_times_mean_free_path_1e-16_ohm_m2": 13.2, "lowest_plasma_frequency_eV": 3.82, "highest_plasma_frequency_eV": 4.63, "resistivity_times_mean_free_path_along_best_axis_1e-16_ohm_m2": 11.8, "resistivity_times_mean_free_path_along_worst_axis_1e-16_ohm_m2": 16.4}, "structure": {"cell": {"a": 8.829, "b": 3.937, "c": 5.886, "beta": 95.2}, "sites": [["Pd", "2a", 0, 0, 0], ["Pd", "4i", 0.2907, 0, 0.8459], ["Pt", "4i", 0.4154, 0, 0.2996], ["Zn", "4i", 0.1357, 0, 0.4179]], "relaxed_in": "r²SCAN", "starting_structure": "a calculated one from the Alexandria database"}, "ground_state": {"method": "r²SCAN", "program": "dft", "energy_above_hull_meV_per_atom": 49, "magnetic_order": "none"}, "notes_on_the_results": {"notes": ["The plasma frequency is 4.63 eV at 19° from a, 4.50 along b and 3.82 at 19° from the normal to the ab plane, with a root mean square of 4.33. On their own k-mesh, these sums have 0.59 states per eV and atom at the Fermi level.", "The resistivity times λ is 11.8 × 10⁻¹⁶ Ω m² along a, 12.4 along b and 16.4 normal to the ab plane, with a harmonic mean of 13.2."]}, "run_times": {"this_property": ["r²SCAN single point with band energies, 20 runs (7 atoms, 480 k-points): from 12 s (bands at 320 k-points) to 26 s (bands at 1,314 k-points) on 16 vCPUs (AMD EPYC), summing to 5.7 min.", "BoltzTraP2, band interpolation and Boltzmann transport, 3 runs (7 atoms, 6 bands): from 6 s (216 irreducible k-points) to 13 s (1,513 irreducible k-points) on 4 vCPUs (AMD EPYC), summing to 27 s.", "BoltzTraP2, band interpolation and Boltzmann transport, 2 runs (7 atoms, 6 bands): 89 s (4,337 irreducible k-points) and 8.2 min (11,827 irreducible k-points) on 32 vCPUs.", "Together these used 6.7 vCPU-hours."]}}